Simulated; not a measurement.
{"material": "amorphous Sn₃₈In₃₅Ga₂₇ oxide", "nominal_atomic_percent": {"Ga": 10.04, "In": 13.01, "O": 62.83, "Sn": 14.13}, "how_its_cells_were_made": "The learned potential PET-MAD-S 1.6 cooled 6 melts of about 100 atoms (starting temperature 3600 to 4100 K) at 79 to 91 K/ps, with its pressure corrected to DFT's, to 45% of their starting temperature, and then to 300 K in a few ps. VASP, in r²SCAN+rVV10 without spin, then relaxed each glass's atoms and volume at 0 K. Springs kept the hot anions from pairing. So fast a quench leaves more disorder than a real glass has, and the composition may really crystallise or unmix.", "cells": 6, "density": {"method": "The volume that VASP's r²SCAN+rVV10 gave after the learned potential's quench.", "known_error": "It was 4% from the measured density (root mean square) in 45 oxide glasses and dense films.", "g_per_cm3": 6.45}, "thermal_conductivity": {"method": "Calculated by the harmonic theory of Allen and Feldman, in r²SCAN+rVV10 without spin, by our plane-wave PAW DFT code. That relaxed each cell's atoms again at its volume, to 0.003 eV/Å, and found its force constants by perturbation theory, at 500 eV and Γ. They were interpolated to 4×4×4 wavevectors, with the long-ranged forces of the Born charges. A mode's diffusivity sums its couplings to the others by the heat flux, and we gave that sum's delta function a Gaussian's standard deviation of 1 to 1.1 meV, which is four spacings of the lower half of the modes. The modes have Bose–Einstein statistics, and the structure is frozen at every temperature. Anharmonicity, the long free paths of sound waves, any electrons' heat and a film's interfaces are left out.", "known_error": "It usually reads low, and it failed its check on films. For about 55 bulk oxide glasses at room temperature, it gave a median 0.8 of the measured value, and 0.65 to 1.1 for eight in ten. About a quarter of those were measured as diffusivities, which we multiplied by our own heat capacities. For 19 oxide and nitride films the median was 0.8 too, but that range was 0.5 to 1.6, and it predicted the changes between one laboratory's films no better than assuming none. In–Zn and In–Ga–Zn oxides read 0.45 to 0.75, and no oxide of Hf or Zr could be checked. Other temperatures are nearly unchecked, and the cold values can be much lower still, as Si₃N₄'s was at 100 K.", "numerical_tests": "In tests on three to fourteen oxide cells each, other k-points, a higher cutoff or HSE06 moved the value at 300 K by under 2%. Twice the atoms moved Al₂O₃'s by 2%, and SiO₂'s by −1 ± 8%. VASP's force constants, with our own sum, agreed within 3% in two cells.", "cautions": ["Some of these results are doubtful; see the notes after them."], "at_300_k_w_per_m_k": 0.814, "its_standard_error_over_the_cells": 0.02, "by_cell_at_300_k_w_per_m_k": {"1": 0.869, "2": 0.82, "3": 0.805, "4": 0.792, "5": 0.84, "6": 0.759}, "thermal_diffusivity_at_300_k_mm2_per_s": 0.323, "by_temperature_w_per_m_k": {"100 K": 0.441, "150 K": 0.587, "200 K": 0.691, "250 K": 0.763, "300 K": 0.814, "400 K": 0.877, "500 K": 0.911, "600 K": 0.931}, "notes_on_the_results": {"cautions": ["In cell 1, some interpolated modes away from Γ are imaginary, and are left out."]}}, "minimum_thermal_conductivity": {"method": "Cahill and Pohl's formula, for comparison, with the speeds of sound from Voigt's averages of VASP's r²SCAN+rVV10 elastic constants. For those a learned potential proposed how the ions follow a strain.", "known_error": "For about 75 oxides and nitrides, the value at 300 K was a median 1.0 times the measured one, and 0.7 to 1.6 for eight in ten. Such cells' Young's moduli average about a fifth under the measured ones, so the speeds are probably a tenth low.", "longitudinal_and_transverse_speeds_km_per_s": [5.15, 2.63], "at_300_k_w_per_m_k": 0.95, "at_high_temperature_w_per_m_k": 1.1}, "thermodynamics": {"method": "Our harmonic sums over the same r²SCAN+rVV10 modes of our DFT code, at constant volume.", "known_error": "They weren't checked against measurements. They leave out anharmonicity, expansion, the glass transition and the configurational entropy.", "heat_capacity_j_per_g_k": {"100 K": 0.166, "150 K": 0.246, "200 K": 0.309, "250 K": 0.356, "300 K": 0.39, "400 K": 0.434, "500 K": 0.458, "600 K": 0.473}, "vibrational_entropy_at_300_k_j_per_k_and_mole_of_atoms": 20.4, "zero_point_energy_mev_per_atom": 66.6}, "vibrations": {"method": "Our sums over the same harmonic r²SCAN+rVV10 modes and Allen–Feldman diffusivities of our DFT code, with the cells pooled. A participation ratio is 1 where all atoms share a mode's energy equally.", "known_error": "They weren't checked against measurements. In four cells of various glasses, VASP's wavenumbers agreed within about 5 cm⁻¹ (root mean square). So small a cell describes the lowest band poorly, and overstates a localised mode's participation ratio.", "columns": ["per cent of the modes", "their mean diffusivity in mm²/s", "per cent of the conductivity at 300 K", "their mean participation ratio at Γ", "per cent of the infrared intensity at Γ, by the Born charges of every cell"], "by_wavenumber_per_cm": {"0 to 50": [1.7, 0.913, 6.2, 0.16, 0.3], "50 to 100": [7.7, 0.505, 15.6, 0.26, 1.1], "100 to 150": [10.6, 0.423, 17.6, 0.31, 2.1], "150 to 200": [9.6, 0.385, 14.1, 0.37, 3.7], "200 to 250": [8.9, 0.31, 10.2, 0.39, 5.9], "250 to 300": [8.0, 0.25, 7.1, 0.38, 8.2], "300 to 350": [6.7, 0.215, 4.8, 0.33, 9.5], "350 to 400": [5.6, 0.209, 3.7, 0.26, 9.2], "400 to 450": [5.8, 0.249, 4.2, 0.26, 13.0], "450 to 500": [6.3, 0.271, 4.6, 0.28, 14.3], "500 to 550": [6.3, 0.259, 4.0, 0.27, 11.2], "550 to 600": [6.0, 0.241, 3.2, 0.25, 7.4], "600 to 650": [5.4, 0.203, 2.2, 0.22, 5.6], "650 to 700": [5.1, 0.178, 1.6, 0.18, 4.4], "700 to 750": [4.0, 0.114, 0.7, 0.12, 2.7], "750 to 800": [1.9, 0.039, 0.1, 0.04, 1.3], "800 to 850": [0.3, 0.011, 0.0, 0.03, 0.3], "850 to 900": [0.1, 0.002, 0.0, 0.01, 0.1]}}, "dielectric_response": {"method": "Perturbation theory in r²SCAN+rVV10 by our DFT code, on a shifted 2×2×2 mesh, with the ions' part from the harmonic modes at Γ. One soft mode can dominate that part in a cell, so these are medians over every cell.", "known_error": "These weren't themselves checked against measurements. In 356 oxide cells both constants were a median 2% above those of a method in VASP, whose static constant erred by about 25% against measured oxides. That one was 1.6 to 1.8 times too high for five of nine films with much La or Zr, and only 0.4 to 0.6 of the four highest measured constants, those of Nb₂O₅, SrTa₂O₆, LaLuO₃ and a bismuth borate.", "electronic_dielectric_constant": 4.21, "static_dielectric_constant": 15.2, "mean_born_charges_e": {"Ga": 3.04, "In": 3.36, "O": -2.09, "Sn": 4.05}}, "run_times": ["r²SCAN+rVV10 relaxation, perturbation theory with a field and Allen–Feldman sums in our DFT code, 6 runs (97 to 102 atoms): 487 to 698 s each on 16 vCPUs (AMD EPYC)."]}